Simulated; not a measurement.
{"formula": "TlMgScCl6", "space_group": "P-31c", "property": "Bader charges", "method": {"name": "r²SCAN+rVV10, with Bader's analysis of the density", "program": "our DFT code", "known_error": "In our tests on over 100 crystals, our DFT code's and VASP's mean charges of an element differed by 0.01 e in the median, and by about 0.3 e at most, in perchlorates, where our DFT code's match a calculation with all the electrons."}, "notes": ["A Bader charge is not an oxidation state: in a salt it's usually smaller, and in an alloy it also counts how the atoms share the space.", "Our own script averages the atoms' charges, and gives any maximum of the density on a bond between two like atoms of a non-metal or metalloid to those atoms.", "The values leave out spin–orbit coupling.", "The remaining notes are on the crystal's structure and ground state.", "The gap of a halide in r²SCAN+rVV10 is typically 25 to 35% too narrow, by our tests."], "values": {"mean_charges_e": {"Tl": 0.8, "Mg": 1.74, "Sc": 2.02, "Cl": -0.76}, "mean_basin_volumes_Å3": {"Tl": 32.7, "Mg": 5.5, "Sc": 9.6, "Cl": 32.5}}, "structure": {"cell": {"a": 6.491, "c": 13.744}, "sites": [["Tl", "2b", 0, 0, 0], ["Mg", "2c", "1/3", "2/3", 0.25], ["Sc", "2d", "2/3", "1/3", 0.25], ["Cl", "12i", 0.0008, 0.3747, 0.6459]], "relaxed_in": "r²SCAN+rVV10", "starting_structure": "a calculated one from the Alexandria database"}, "ground_state": {"method": "r²SCAN+rVV10", "program": "our DFT code", "energy_above_hull_meV_per_atom": 16, "magnetic_order": "none"}, "notes_on_the_results": {"notes": ["The basins leave out 3% of the cell, where the density is under 0.001 electrons per bohr³."]}, "run_times": {"this_property": ["Our DFT code, r²SCAN+rVV10 single point with Bader charges (18 atoms, 108 k-points): 12 s on 16 vCPUs (Intel Xeon)."]}}